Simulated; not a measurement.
{"formula": "AgGaS2", "space_group": "I-42d", "property": "point defect", "of": {"defect": "Sr on Ag's site"}, "method": {"name": "r²SCAN supercell at one k-point, searched from several starting structures in PBEsol, corrected for its size, and set against HSE06's band edges", "program": "VASP 6.6.1, with our DFT code for the band edges and the permittivity, and pydefect 0.10.1 for the correction", "known_error": "Twenty donors' levels were 0.15 eV from measured ones on average, but the seven deeper than 0.1 eV were 0.4 off and the worst 1.4; formation energies were 0.5 eV off for Schottky and Frenkel pairs, nearly all in halides, and a like calculation of neutral oxygen vacancies was 0.8 eV off."}, "notes": ["Charges from +1 to −1 were calculated, in a supercell of 48 atoms whose images lie 10.5 Å apart. There, at one mean-value k-point, away from Γ, VASP relaxed eight defect structures with PBEsol, and then, with r²SCAN, the best at each charge that the defect held. A relaxation stops, often at its first step in the second functional, once it is predicted to gain under 4 meV more in the first or 8 meV in the second, and that gain is counted. One that runs out of steps may have up to 50 meV left. The size correction (after Kumagai and Oba) uses a static permittivity of 9.0 to 9.1 by axis.", "Only the nearest neighbours are listed, so longer bonds may be left out.", "The remaining notes are on the crystal's structure and ground state.", "r²SCAN puts Cu's and Ag's filled d levels too high, so such a compound's gap is typically 0.6 to 1.1 eV too narrow, and can close."], "caution": "Some of these results are doubtful; see the notes after them.", "structure": {"cell": {"a": 5.756, "c": 10.391}, "sites": [["Ag", "4a", 0, 0, 0], ["Ga", "4b", 0, 0, 0.5], ["S", "8d", 0.2893, 0.25, 0.125]], "relaxed_in": "r²SCAN", "starting_structure": "a measured one from the Crystallography Open Database"}, "values": {"stable_charges": null, "transition_levels": null, "formation_energy_with_fermi_level_at_valence_band_top_eV": null, "formation_energy_with_fermi_level_in_mid_gap_eV": null}, "ground_state": {"method": "r²SCAN", "program": "our DFT code", "energy_above_hull_meV_per_atom": 0, "magnetic_order": "none"}, "notes_on_the_results": {"notes": ["The band edges are HSE06's, by our DFT code, 2.2 eV apart. Aligned by the mean electrostatic potential, HSE06's valence-band top lies 0.49 eV below r²SCAN's, and its conduction-band bottom 0.22 eV above r²SCAN's, whose gap is 1.54 eV with the supercell's settings. Unless it is said below, a deep level stays put while those edges move, so its depth changes by that edge's shift.", "The defect's levels aren't settled, since at a charge of −1 the whole cell rearranged. Started from the same rearrangement, the perfect supercell gains nothing that matters in PBEsol, so the rearrangement is the defect's own, and reaches too far for this cell.", "The study goes on without counting those runs of the defect, so none of the numbers below is settled. That leaves no calculated state at a charge of −1, though one there may be stable. It may lie far lower, so any formation energy below may be far too high, and any charge beyond those that were calculated is a guess. As the Fermi level rises through the gap, the defect's charge goes from +1 to 0. (+1/0) is shallow: no deeper state of its electron was found, and a hydrogen-like model with a calculated band mass of 0.19 free-electron masses binds it by roughly 0.032 eV.", "At a charge of +1, it has 4 S at 2.79 Å, where Ag had 4 S at 2.56 Å.", "Formation energy, not settled: 1.34 eV with the Fermi level in mid-gap (0.21 eV at the valence-band top and 2.43 eV at the conduction-band bottom), under the conditions of growth that favour the defect most, with chemical potentials, counted from the elements at 0 K, of −4.58 eV for Sr and 0.00 eV for Ag, in equilibrium with elemental Ag and solid SrGa₂S₄ from the Materials Project.", "At a charge of −1 at least one starting structure didn't settle, or rearranged the whole cell, and is left out. At a charge of −1 the extra electrons spread widely from each of the search's usual starting structures that settled in PBEsol, whose conduction band lies too low. So four distorted starting structures were relaxed again at a k-point where that band lies 0.56 eV higher. The lowest structure that kept those electrons localised is the best at that charge back at the usual k-point, but its distortion reaches too far for this cell. A DX centre isn't ruled out.", "These further numbers aren't settled. A state at a charge of −1 isn't counted, since the whole cell rearranged. If it is counted, then by r²SCAN's own states, at +1 and −1, the uncounted state at a charge of −1 misses being stable by 0.56 eV."]}, "run_times": {"this_property": ["Our DFT code, r²SCAN single point (8 atoms, 75 k-points): 6 s on 4 vCPUs (AMD EPYC).", "Our DFT code, HSE06 single point with band energies (8 atoms, 75 k-points, bands at 1 k-point): 32 s on 16 vCPUs (AMD EPYC).", "Our DFT code, r²SCAN single point with band energies (8 atoms, 5×5×5 k-mesh, bands at 4 k-points): 8 s on 4 vCPUs (AMD EPYC).", "Our DFT code, r²SCAN DFPT Γ-point phonons, permittivity and Born charges with their ground state (8 atoms, 5×5×5 k-mesh, further k-points of its own for the field's response): 34 s on 16 vCPUs (AMD EPYC).", "pydefect, finite-size charge corrections, 12 runs: 2 s each on 4 vCPUs (AMD EPYC), summing to 24 s.", "Its runs, timed or not, include those on the perfect crystal, and any on an element, but not those behind its hull of competing phases."]}}